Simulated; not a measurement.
{"formula": "Y3PdGa3Ge2", "space_group": "P-62m", "property": "relaxed structure and formation energy", "method": {"name": "r²SCAN", "program": "dft", "known_error": "On alloys and other crystals with few anions or none in our tests, it missed measured formation enthalpies by 0.05 eV per atom and volumes by 1.5% on average. Its competing phases and elements may have used any of our builds. Put on one zero, their energies agreed within 0.13 meV per atom in nine of ten, but about one magnetic run in fifty ended in another state."}, "notes": ["A learned potential took the relaxation's first steps, and DFT finished it. No distortion of lower symmetry was looked for, except any that an order of spins or orbitals brings, so the crystal may be unstable against one.", "The hull is built from a list of measured and predicted phases of these elements, in the same method. Most of those were relaxed by a learned potential and then loosely by DFT, which in a few left the potential's cell as it was.", "In our tests the cohesive energies of 22 transition metals missed by 0.4 eV per atom on average, and a compound carries its elements' errors in proportion.", "The states at the Fermi level are averaged over about 0.1 eV.", "Our list of phases has no other structure of this formula, so none was compared."], "structure": {"cell": {"a": 6.988, "c": 4.226}, "sites": [["Y", "3f", 0.4119, 0, 0], ["Pd", "1a", 0, 0, 0], ["Ga", "3g", 0.7656, 0, 0.5], ["Ge", "2d", "1/3", "2/3", 0.5]], "relaxed_in": "r²SCAN", "before_relaxation": {"source": "a calculated one from the Alexandria database", "space_group": "P-62m", "cell": {"a": 7.05, "c": 4.24}, "sites": [["Y", "3f", 0.412, 0, 0], ["Pd", "1a", 0, 0, 0], ["Ga", "3g", 0.7646, 0, 0.5], ["Ge", "2d", "1/3", "2/3", 0.5]]}}, "values": {"formation_energy_eV_per_atom": -0.846, "energy_above_hull_meV_per_atom": 18, "cohesive_energy_eV_per_atom": 4.48, "band_gap_eV": 0.0, "states_at_fermi_level_per_eV_per_atom": 0.38, "unenhanced_sommerfeld_coefficient_mJ_per_K2_per_mol_of_atoms": 0.89, "density_g_per_cm3": 6.76, "volume_Å3_per_atom": 19.86, "magnetic_order": "none", "dimensions_of_bonding": 3, "is_polar": false, "nearest_neighbours_Å": {"Pd–Ga": 2.67, "Ga–Ge": 2.74, "Y–Pd": 2.88}, "neighbours": {"Y": "1 Pd at 2.88 Å, 4 Ge at 2.99 Å, 6 Ga (2 at 3.25 and 4 at 3.27 Å) and 4 Y at 3.65 Å", "Pd": "6 Ga at 2.67 Å and 3 Y at 2.88 Å", "Ga": "2 Pd at 2.67 Å, 2 Ge at 2.74 Å, 2 Ga at 2.84 Å and 6 Y (2 at 3.25 and 4 at 3.27 Å)", "Ge": "3 Ga at 2.74 Å and 6 Y at 2.99 Å"}, "lowest_mixture_of_other_formulas": [{"formula": "Y5Pd4Ge6", "space_group": "Immm", "share_of_atoms": 0.417, "formation_energy_eV_per_atom": -1.002, "structure_is_by_analogy": true}, {"formula": "Y2Ga3Ge", "space_group": "Pmm2", "share_of_atoms": 0.333, "formation_energy_eV_per_atom": -0.758, "structure_is_from": "Alexandria"}, {"formula": "YGa2", "space_group": "P6/mmm", "share_of_atoms": 0.25, "formation_energy_eV_per_atom": -0.773, "structure_is_from": "the Materials Project"}], "energy_above_that_mixture_meV_per_atom": 18}, "notes_on_the_results": {"notes": ["The formation energy is relative to hcp Y (ferromagnetic in r²SCAN, unlike the real metal; the moments lower that metal by about 40 meV per Y atom), fcc Pd (ferromagnetic in r²SCAN, unlike the real metal; the moments lower that metal by about 10 meV per Pd atom), α-Ga and diamond Ge.", "The relaxed crystal is itself among the listed phases, one from Alexandria.", "No lower state came from starting with parallel spins."]}, "run_times": {"relaxation_and_ground_state": ["The learned potential PET-MAD, first guess at the structure, which DFT may not use (9 atoms): 10 s on 4 vCPUs (AMD EPYC).", "r²SCAN single point, 5 runs (9 atoms): from 10 s (225 k-points, light settings) to 25 s (588 k-points) on 4 vCPUs (AMD EPYC), summing to 87 s.", "r²SCAN relaxation (9 atoms, 243 k-points, 5 steps): 30 s on 4 vCPUs (AMD EPYC).", "r²SCAN single point with band energies (9 atoms, 324 k-points, bands at 134 k-points): 11 s on 16 vCPUs (AMD EPYC).", "Together these used 11 vCPU-minutes."]}}